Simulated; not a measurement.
{"formula": "Ag2MoI4O14", "space_group": "C2/c", "property": "the gap and the moments in a hybrid functional", "method": {"name": "a hybrid functional, starting from the crystal as relaxed in r²SCAN", "program": "dft", "settings": {"hybrid": "PBE0"}, "run_in": "PBE0", "as_run": ["The DFT code calculated the crystal as relaxed in r²SCAN, with no atom moved, in PBE0, which has 25% exact exchange at every range, with the rest of exchange and correlation from PBE."], "in_general": "Bands and any moments are made self-consistent in the hybrid from the ground state's magnetic order, with atoms held and without spin–orbit coupling. The less a crystal screens, the more exact exchange it needs. In our tests against 125 nonmagnetic solids' measured gaps, HSE06 was mostly nearer where PBE0 gave under 5 eV, which averaged 0.5 too wide. PBE0 was nearer above. Beyond 6.5 eV both fell short. The DFT code gives the levels and the moments, and our own scripts find the band edges among them."}, "notes": ["The DFT code calculated the crystal as relaxed in r²SCAN, with no atom moved, in PBE0, which has 25% exact exchange at every range, with the rest of exchange and correlation from PBE."], "values": {"band_gap_by_PBE0_in_eV": 3.94}, "structure": {"cell": {"a": 12.571, "b": 5.702, "c": 17.516, "beta": 99.07}, "sites": [["Ag", "8f", 0.1747, -0.0014, 0.4615], ["Mo", "4e", 0, 0.9264, 0.25], ["I", "8f", 0.0435, 0.4134, 0.5886], ["I", "8f", 0.2125, 0.5048, 0.8265], ["O", "8f", 0.0128, 0.151, 0.8592], ["O", "8f", 0.0493, 0.3062, 0.9976], ["O", "8f", 0.1093, 0.1107, 0.2552], ["O", "8f", 0.1146, 0.3707, 0.7491], ["O", "8f", 0.1224, 0.3899, 0.3907], ["O", "8f", 0.1619, 0.2553, 0.5681], ["O", "8f", 0.2362, 0.2547, 0.1213]], "relaxed_in": "r²SCAN", "starting_structure": "a measured one from the Crystallography Open Database"}, "notes_on_the_results": {"notes": ["Band gap (PBE0): 3.94 eV, indirect, from the zone-boundary point k = (1, 0, 0) to a point near k = (0.07, 0.46, −0.01). The least direct gap is 4.09 eV, at the zone-boundary point k = (1, 0, 0). r²SCAN's own gap is 2.12 eV, and its least direct gap is 2.23 eV. Here k is in the reciprocal axes of the conventional cell."]}, "run_times": {"this_calculation": ["PBE0 single point with band energies (42 atoms, 15 k-points, bands at 8 k-points): 63 s on 32 vCPUs (AMD EPYC)."]}}